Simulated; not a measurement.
{"formula": "Rh5Ge2As", "space_group": "Pbam", "property": "band gap", "method": {"name": "HSE06, without phonons or spin–orbit coupling", "program": "dft", "known_error": "In our tests HSE06 closed several narrow gaps, of up to 0.3 eV, and an optical one of 0.75 eV. A zero can also be false where the real crystal has a lower symmetry."}, "structure": {"cell": {"a": 5.617, "b": 10.716, "c": 3.833}, "sites": [["Rh", "2a", 0, 0, 0], ["Rh", "4g", 0.1616, 0.2907, 0], ["Rh", "4h", 0.1592, 0.6086, 0.5], ["Ge", "4h", 0.0717, 0.8381, 0.5], ["As", "2c", 0, 0.5, 0]], "relaxed_in": "r²SCAN", "starting_structure": "a calculated one from the Alexandria database"}, "values": {"band_gap_eV": 0.0}, "ground_state": {"method": "r²SCAN", "program": "dft", "energy_above_hull_meV_per_atom": 57, "band_gap_eV": 0.0, "magnetic_order": "none"}, "run_times": {"this_property": ["HSE06 single point with band energies (16 atoms, 64 k-points, bands at 8 k-points): 33 s on 16 vCPUs (AMD EPYC)."]}}